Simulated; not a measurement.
{"formula": "SrCuScTe3", "space_group": "P2_1/m", "property": "Bader charges", "method": {"name": "r²SCAN+rVV10, with Bader's analysis of the density", "program": "our DFT code", "known_error": "In our tests on over 100 crystals, our DFT code's and VASP's mean charges of an element differed by 0.01 e in the median, and by about 0.3 e at most, in perchlorates, where our DFT code's match a calculation with all the electrons."}, "notes": ["Sites are numbered by element in the order of the structure's list, and are given only where an element's atoms differ by 0.05 e or more.", "A Bader charge is not an oxidation state: in a salt it's usually smaller, and in an alloy it also counts how the atoms share the space.", "Our own script averages the atoms' charges, and gives any maximum of the density on a bond between two like atoms of a non-metal or metalloid to those atoms.", "The values leave out spin–orbit coupling.", "The remaining notes are on the crystal's structure and ground state.", "r²SCAN+rVV10 puts Cu's and Ag's filled d levels too high, so such a compound's gap is typically 0.6 to 1.1 eV too narrow, and can close."], "values": {"mean_charges_e": {"Sr": 1.47, "Cu": 0.15, "Sc": 1.7, "Te": -1.11}, "charges_of_unlike_sites_e": {"Te1": -1.18, "Te2": -1.25, "Te3": -0.9}, "mean_basin_volumes_Å3": {"Sr": 20.1, "Cu": 15.1, "Sc": 11.7, "Te": 41.3}}, "structure": {"cell": {"a": 8.758, "b": 4.228, "c": 9.544, "beta": 104.71}, "sites": [["Sr", "2e", 0.1927, 0.25, 0.2511], ["Cu", "2e", 0.0728, 0.25, 0.5781], ["Sc", "2e", 0.6751, 0.25, 0.1606], ["Te", "2e", 0.1039, 0.25, 0.8647], ["Te", "2e", 0.5575, 0.25, 0.8408], ["Te", "2e", 0.7626, 0.25, 0.472]], "relaxed_in": "r²SCAN+rVV10", "starting_structure": "a calculated one from the Alexandria database"}, "ground_state": {"method": "r²SCAN+rVV10", "program": "our DFT code", "energy_above_hull_meV_per_atom": 0, "magnetic_order": "none"}, "run_times": {"this_property": ["Our DFT code, r²SCAN+rVV10 single point with Bader charges (12 atoms, 120 k-points): 15 s on 16 vCPUs (AMD EPYC)."]}}